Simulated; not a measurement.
{"material": "amorphous SiO₂/largely crystalline HfO₂ with an oxide layer of 50% Ga and 50% Po", "family": "dipole layers between amorphous silica and largely crystalline hafnia", "design": {"dopant": "Ga", "codopant": "Po", "share": 50}, "added_cations_1e14_per_cm2": {"Ga": 3.63, "Po": 3.63}, "method": "Learned potentials made this structure. NEP89 quenched the two films, and PET-MAD relaxed them, and then, with every mass set to 25 u, melted the middle of the stack at 5000 K, held it at 3200 K for 4.5 ps, cooled it to 1400 K in 9 ps and then to 100 K, and relaxed it. r²SCAN at 500 eV (PAW, Γ point, dipole correction) then relaxed it for up to 12 steps, towards 0.12 eV/Å. Atoms tagged 0 stayed where the potentials put them, and those tagged 2 moved as one body. The undoped stacks' and crystalline oxides' values were calculated beforehand in the DFT code, with the same PAW files. A threshold shift is the vacuum step of a blank, which is the same stack with a layer of HfO₂, less this stack's.", "check_against_measurements": "This method missed its check: for six elements, differences between mean shifts were 0.32 V off, where 0.25 was allowed and predicting no change gives 0.44. That supports a large change's direction, and not its size. The other quantities are unchecked. No measured shift was compared for Ga. No measured shift was compared for Po.", "limits": "There is no silicon channel, gate metal or fixed charge, and the layer was put at the interface by hand. The potentials have no explicit long-range electrostatics. PET-MAD's energies favour large dipoles more than r²SCAN's do, so it probably exaggerates differences between layers. The slab's free faces can set its gap. The melt's height is fixed by an assumed volume for each oxide, which the added thickness mostly repeats.", "note": "This is one small glass. Its step scatters from glass to glass by 0.6 to 1.2 V, depending on the layer, so only the mean of many is a prediction. A state's shares are as the DFT code divides it among the atoms, and another division would give other shares.", "zero_of_the_shifts": "The blank only adds HfO₂ to HfO₂, which should shift nothing, yet its vacuum step lies 0.26 ± 0.05 V from that of the stack with no layer, for an unknown cause. So the zero of these shifts is unsure by about that much, and those from the blank were mostly more negative than the measured ones.", "threshold_shift_of_all_cells_V": {"mean": -0.516, "standard_error": 0.066, "cells": 127, "mean_from_the_stack_with_no_layer": -0.252}, "r2SCAN": {"vacuum_step_hafnia_less_silica_eV": -1.491, "slab_gap_eV": 3.53, "highest_filled_state_shares": {"O": 0.87, "Si": 0.01, "Hf": 0.02, "Po": 0.1, "Ga": 0.0}, "lowest_empty_state_shares": {"O": 0.46, "Si": 0.01, "Hf": 0.07, "Po": 0.45, "Ga": 0.0}, "threshold_shift_V": 0.346, "largest_force_left_eV_per_angstrom": 0.066, "dopants": {"Ga": {"effective_coordination_number": 4.15, "oxygen_bond_angstrom": 1.863, "share_of_its_oxygens_on_Si": 0.13, "share_of_its_oxygens_on_Hf": 0.8}, "Po": {"effective_coordination_number": 3.61, "oxygen_bond_angstrom": 2.071, "share_of_its_oxygens_on_Si": 0.57, "share_of_its_oxygens_on_Hf": 0.29}}, "Si_O_Si_bridges": 41, "oxygens_on_one_Si": 14, "O_O_bonds": 0}, "structure_from_the_learned_potentials": {"cell_angstrom": [10.5, 10.5, 29.0], "elements": "O O O O O O O O O Si O O Si Si O Si Si Si O O O O O O O Si O O O O O Si O O O O O O O O O O Si Si Si O Si O O O Si O O O Si Si O O Si Si Si O Si O Si Si O O Si O Si Si O Hf O O Hf Hf Hf O O Hf Hf O O O O Hf O O O O Hf Hf Hf Hf Hf O O O O Hf Hf O O O Hf O Hf O O O Hf Hf O O Hf O O Hf O Hf O O O Hf Hf O O O O O O Hf O O O O O O O O O O Po O O O O Po Po Ga Ga O Ga O O Ga O O O O O Po O O", "tags": "0110111011010100010100100010011100100001110011011111110100010000010011112111221212211112112211111122211222221222112122222212122111112212221211111111111111111111111111", "positions_angstrom": [[2.528, 2.356, 7.746], [3.785, 1.598, 13.296], [9.515, 0.887, 10.117], [9.384, 2.866, 5.473], [5.862, 2.943, 12.714], [0.506, 7.002, 10.323], [2.773, 7.941, 10.925], [5.701, 1.542, 8.131], [4.67, 1.945, 10.633], [1.624, 8.023, 9.828], [9.777, 0.232, 5.742], [2.75, 9.697, 15.171], [1.121, 2.605, 8.52], [6.129, 3.71, 14.106], [4.651, 5.591, 5.203], [5.046, 5.304, 8.357], [5.757, 1.38, 6.518], [9.925, 9.901, 9.717], [10.267, 6.33, 7.558], [4.708, 7.035, 12.402], [6.161, 8.542, 7.86], [0.676, 4.146, 8.363], [9.068, 6.743, 15.227], [8.3, 8.687, 6.191], [2.06, 7.514, 8.344], [2.782, 2.344, 6.127], [3.906, 9.548, 12.685], [6.246, 7.569, 5.418], [6.214, 5.723, 7.325], [9.216, 8.971, 10.798], [1.021, 9.543, 9.789], [10.082, 5.882, 10.988], [2.756, 3.814, 5.439], [6.211, 10.37, 6.044], [7.247, 2.25, 10.076], [10.495, 1.789, 7.678], [9.468, 9.701, 8.197], [2.093, 6.323, 6.034], [4.251, 1.66, 5.905], [5.121, 8.908, 10.396], [1.188, 2.482, 10.18], [7.234, 7.508, 10.197], [6.706, 8.83, 6.364], [8.045, 3.649, 6.059], [4.168, 8.395, 11.622], [3.516, 3.928, 12.001], [3.29, 5.213, 6.022], [9.5, 6.36, 17.753], [0.598, 4.795, 11.636], [4.919, 6.618, 9.276], [4.398, 2.579, 12.115], [5.492, 3.996, 9.193], [7.888, 0.875, 12.223], [10.258, 9.96, 13.882], [1.117, 7.121, 7.072], [8.456, 1.743, 10.993], [1.428, 1.684, 5.478], [7.371, 4.934, 5.231], [9.78, 4.975, 8.324], [0.472, 3.159, 11.526], [6.162, 5.963, 5.72], [6.855, 2.518, 6.083], [9.676, 9.382, 6.626], [8.59, 4.231, 7.499], [10.389, 1.69, 6.046], [5.903, 7.921, 9.364], [3.717, 4.89, 7.552], [0.492, 8.458, 6.381], [8.19, 7.922, 11.453], [9.21, 5.222, 9.791], [5.753, 2.424, 9.497], [9.417, 7.563, 16.555], [3.523, 9.131, 23.797], [3.474, 4.375, 18.619], [3.458, 2.822, 19.953], [5.074, 5.777, 18.385], [1.774, 2.73, 23.367], [1.775, 7.979, 23.364], [0.163, 4.4, 18.158], [7.026, 6.69, 23.733], [5.278, 0.703, 17.989], [3.524, 5.315, 22.266], [5.275, 7.978, 23.365], [3.637, 0.322, 20.182], [10.37, 2.907, 19.547], [7.096, 2.869, 19.764], [2.884, 6.375, 15.245], [0.028, 0.066, 22.266], [0.103, 8.148, 19.782], [0.151, 4.17, 15.867], [0.022, 3.881, 23.79], [5.273, 9.446, 21.977], [1.669, 1.665, 19.536], [5.276, 1.809, 19.701], [5.432, 7.209, 19.683], [1.315, 10.202, 16.604], [6.759, 4.451, 18.364], [7.154, 5.651, 20.003], [0.025, 6.691, 23.733], [3.526, 1.441, 23.739], [1.775, 4.195, 21.975], [8.62, 4.856, 15.568], [6.951, 9.717, 18.09], [8.777, 9.45, 21.973], [1.777, 1.468, 21.785], [8.778, 6.72, 21.779], [8.774, 2.728, 23.36], [0.025, 9.133, 23.791], [8.789, 1.614, 19.722], [7.022, 3.879, 23.786], [5.271, 1.466, 21.779], [7.026, 1.44, 23.73], [9.012, 7.053, 19.717], [1.814, 7.111, 19.704], [5.274, 6.718, 21.781], [7.079, 5.295, 16.652], [5.273, 2.729, 23.36], [8.774, 4.198, 21.972], [8.78, 1.47, 21.777], [0.024, 5.314, 22.265], [1.777, 6.717, 21.782], [7.025, 0.063, 22.264], [0.042, 1.005, 17.35], [3.525, 3.882, 23.792], [8.416, 8.706, 17.068], [7.024, 5.315, 22.265], [3.525, 0.064, 22.27], [0.042, 5.523, 20.01], [6.165, 2.613, 15.366], [4.914, 4.781, 14.383], [3.261, 5.516, 20.203], [6.392, 10.213, 15.918], [1.777, 9.443, 21.973], [8.776, 7.981, 23.361], [6.966, 0.266, 20.077], [3.524, 6.69, 23.737], [0.025, 1.44, 23.737], [5.272, 4.196, 21.97], [7.313, 8.154, 19.481], [7.025, 9.131, 23.79], [0.02, 0.468, 20.159], [5.185, 8.708, 18.276], [8.76, 3.609, 17.548], [2.492, 0.485, 18.017], [8.314, 10.241, 13.861], [9.108, 2.132, 14.955], [1.58, 1.33, 15.204], [9.357, 2.981, 11.486], [5.128, 3.272, 18.116], [4.929, 1.044, 15.943], [2.238, 0.173, 13.426], [0.408, 2.673, 14.724], [3.598, 9.552, 18.808], [7.546, 8.617, 12.76], [9.055, 1.854, 16.732], [1.838, 3.267, 18.08], [7.565, 4.398, 14.002], [2.031, 7.17, 16.551], [0.412, 8.214, 16.335], [3.55, 8.072, 20.081], [8.025, 0.963, 17.923], [9.019, 6.604, 11.954], [2.322, 8.482, 17.845], [3.429, 5.663, 13.317], [1.849, 5.858, 17.972], [0.988, 2.56, 12.941]]}, "structure_after_r2SCAN": {"cell_angstrom": [10.5, 10.5, 29.0], "elements": "O O O O O O O O O Si O O Si Si O Si Si Si O O O O O O O Si O O O O O Si O O O O O O O O O O Si Si Si O Si O O O Si O O O Si Si O O Si Si Si O Si O Si Si O O Si O Si Si O Hf O O Hf Hf Hf O O Hf Hf O O O O Hf O O O O Hf Hf Hf Hf Hf O O O O Hf Hf O O O Hf O Hf O O O Hf Hf O O Hf O O Hf O Hf O O O Hf Hf O O O O O O Hf O O O O O O O O O O Po O O O O Po Po Ga Ga O Ga O O Ga O O O O O Po O O", "tags": "0110111011010100010100100010011100100001110011011111110100010000010011112111221212211112112211111122211222221222112122222212122111112212221211111111111111111111111111", "positions_angstrom": [[2.528, 2.356, 7.746], [3.841, 1.714, 13.22], [9.557, 0.903, 10.116], [9.384, 2.866, 5.473], [5.895, 3.079, 12.526], [0.474, 7.051, 10.298], [2.773, 7.908, 10.919], [5.701, 1.542, 8.131], [4.678, 1.926, 10.569], [1.628, 8.035, 9.819], [9.777, 0.232, 5.742], [2.762, 9.866, 15.001], [1.121, 2.605, 8.52], [6.166, 3.851, 13.911], [4.651, 5.591, 5.203], [5.046, 5.304, 8.357], [5.757, 1.38, 6.518], [9.942, 9.911, 9.709], [10.267, 6.33, 7.558], [4.787, 7.169, 12.332], [6.161, 8.542, 7.86], [0.676, 4.146, 8.363], [9.112, 6.988, 14.891], [8.3, 8.687, 6.191], [2.06, 7.514, 8.344], [2.782, 2.344, 6.127], [3.854, 9.68, 12.527], [6.246, 7.569, 5.418], [6.214, 5.723, 7.325], [9.212, 9.0, 10.79], [1.04, 9.562, 9.788], [10.055, 5.934, 10.962], [2.756, 3.814, 5.439], [6.211, 10.37, 6.044], [7.279, 2.256, 10.022], [10.495, 1.789, 7.678], [9.468, 9.701, 8.197], [2.093, 6.323, 6.034], [4.251, 1.66, 5.905], [5.076, 8.978, 10.289], [1.221, 2.489, 10.159], [7.198, 7.551, 10.216], [6.706, 8.83, 6.364], [8.045, 3.649, 6.059], [4.171, 8.48, 11.548], [3.518, 3.994, 11.823], [3.29, 5.213, 6.022], [9.501, 6.584, 17.416], [0.59, 4.857, 11.595], [4.911, 6.62, 9.275], [4.416, 2.672, 11.995], [5.512, 4.007, 9.191], [7.902, 0.927, 12.199], [10.402, 10.075, 13.698], [1.117, 7.121, 7.072], [8.48, 1.771, 10.955], [1.428, 1.684, 5.478], [7.371, 4.934, 5.231], [9.78, 4.975, 8.324], [0.49, 3.226, 11.444], [6.162, 5.963, 5.72], [6.855, 2.518, 6.083], [9.676, 9.382, 6.626], [8.59, 4.231, 7.499], [10.389, 1.69, 6.046], [5.884, 7.932, 9.348], [3.717, 4.89, 7.552], [0.492, 8.458, 6.381], [8.172, 7.967, 11.451], [9.195, 5.249, 9.778], [5.775, 2.434, 9.472], [9.46, 7.786, 16.233], [3.58, 9.348, 23.464], [3.521, 4.569, 18.3], [3.514, 3.027, 19.623], [5.118, 5.976, 18.096], [1.831, 2.948, 23.034], [1.832, 8.197, 23.032], [0.204, 4.609, 17.853], [7.083, 6.908, 23.4], [5.267, 0.878, 17.667], [3.58, 5.533, 21.933], [5.331, 8.196, 23.032], [3.727, 0.525, 19.867], [10.39, 3.125, 19.23], [7.163, 3.074, 19.443], [2.835, 6.613, 14.881], [0.085, 0.283, 21.933], [0.151, 8.365, 19.434], [0.166, 4.369, 15.59], [0.079, 4.098, 23.457], [5.33, 9.663, 21.644], [1.701, 1.902, 19.241], [5.338, 2.005, 19.373], [5.494, 7.422, 19.356], [1.29, 10.41, 16.39], [6.802, 4.658, 18.065], [7.205, 5.881, 19.687], [0.082, 6.909, 23.4], [3.582, 1.658, 23.406], [1.832, 4.412, 21.642], [8.65, 5.12, 15.292], [6.962, 9.911, 17.712], [8.834, 9.667, 21.64], [1.833, 1.686, 21.452], [8.834, 6.938, 21.446], [8.831, 2.946, 23.027], [0.082, 9.35, 23.458], [8.842, 1.785, 19.381], [7.078, 4.097, 23.453], [5.328, 1.684, 21.446], [7.082, 1.657, 23.397], [9.066, 7.272, 19.402], [1.871, 7.324, 19.381], [5.331, 6.935, 21.448], [7.099, 5.537, 16.352], [5.33, 2.947, 23.027], [8.831, 4.415, 21.639], [8.837, 1.687, 21.444], [0.081, 5.532, 21.932], [1.834, 6.934, 21.449], [7.082, 0.28, 21.931], [-0.008, 1.216, 17.11], [3.581, 4.1, 23.46], [8.468, 8.978, 16.647], [7.08, 5.532, 21.932], [3.581, 0.282, 21.938], [0.088, 5.749, 19.675], [6.225, 2.739, 15.15], [4.914, 4.872, 14.213], [3.281, 5.713, 19.868], [6.333, 10.37, 15.561], [1.834, 9.661, 21.64], [8.833, 8.199, 23.028], [7.015, 0.464, 19.743], [3.581, 6.907, 23.404], [0.082, 1.658, 23.404], [5.329, 4.413, 21.638], [7.38, 8.365, 19.078], [7.082, 9.348, 23.457], [0.078, 0.676, 19.839], [5.212, 8.891, 17.936], [8.775, 3.836, 17.227], [2.49, 0.692, 17.766], [8.435, 10.3, 13.786], [9.174, 2.212, 14.658], [1.638, 1.513, 15.051], [9.382, 3.018, 11.425], [5.184, 3.471, 17.797], [4.916, 1.224, 15.642], [2.24, 0.32, 13.265], [0.451, 2.826, 14.556], [3.648, 9.761, 18.506], [7.567, 8.699, 12.754], [9.022, 2.085, 16.433], [1.867, 3.48, 17.769], [7.597, 4.549, 13.777], [2.093, 7.407, 16.246], [0.458, 8.41, 16.061], [3.614, 8.275, 19.772], [7.973, 1.183, 17.581], [8.999, 6.644, 11.941], [2.361, 8.694, 17.566], [3.479, 5.765, 13.095], [1.884, 6.074, 17.637], [1.072, 2.638, 12.821]]}, "run_times": ["melt and quench of 2 cells with the learned potential PET-MAD, 64 runs (166 atoms): 2,006 to 6,921 s each on 4 vCPUs (AMD EPYC, Intel Xeon).", "r²SCAN relaxation, 128 runs (166 atoms): 451 to 1,874 s each on 16 vCPUs (AMD EPYC, Intel Xeon).", "HSE06 single point, 4 runs (166 atoms): 658 to 1,834 s each on 16 vCPUs (AMD EPYC, Intel Xeon)."]}